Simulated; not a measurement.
{"formula": "AgRe2O8", "space_group": "P-1", "property": "one free layer's structure and bands, and the energy to peel it off the crystal", "method": {"name": "r²SCAN+rVV10, with HSE06 for the gap that is marked so", "program": "dft", "known_error": "Layers with moments or a Hubbard U are all but untested against measurement, and in our tests of r²SCAN+rVV10 on others its exfoliation energies lay within the wide scatter of measurements for three crystals and 35% under the one measurement for a fourth, the gaps of 11 monolayers were on average a fifth narrower than tunnelling spectra give on a substrate (which itself narrows them), and the ionisation energies of three dichalcogenides were within 0.15 eV of the usual values on a substrate, so that with the narrow gaps their affinities came out 0.4 to 0.6 eV too large, while wide-gap BN's ionisation energy was 1.5 eV too small. Those tests were all without HSE06."}, "notes": ["Here k is in the reciprocal vectors of the layer's cell.", "The layer's other figures leave out spin–orbit coupling.", "The free layer keeps the order of spins that it has within the crystal, and no other was tried.", "The shortest contact between the crystal's layers is O–O.", "The layer was relaxed with about 14 Å of vacuum between its images, keeping its symmetry, and wasn't tested for distortions or unstable vibrations. Its cell is converged to about 0.3% by its stress, with any steps made between relaxations in fixed cells.", "The space group and the ground state are the bulk crystal's, as are the sizes of the errors in the later notes, though their warnings about the method hold for the layer too.", "The remaining notes are on the crystal's structure and ground state.", "Without a U, the gap in r²SCAN+rVV10 of a compound with moments on an open d shell can be several times too narrow.", "r²SCAN+rVV10 can choose the wrong magnetic order, or give one to a crystal that really has none."], "caution": "Some of these results are doubtful; see the notes after them.", "values": {"exfoliation_energy_meV_per_Å2": 19.0, "exfoliation_energy_meV_per_atom": 43, "layer_band_gap_eV": 0.86, "layer_gap_is_direct": false, "layer_least_direct_gap_within_one_spin_eV": 1.03, "layer_valence_top_at": "k = (0.5, −0.5)", "layer_conduction_bottom_at": "a point near k = (0.19, 0.11)", "layer_band_gap_hse06_eV": 2.17, "layer_band_gap_with_spin_orbit_eV": 0.85, "layer_ionisation_energy_eV": 8.49, "layer_electron_affinity_eV": 7.63, "layer_magnetic_order": "ferromagnetic", "layer_net_moment_μB_per_formula_unit": 1.0, "layer_thickness_between_outermost_nuclei_Å": 7.2, "layer_strain_when_freed_percent": {"least": -1.3, "greatest": 0.2}, "layer_spacing_in_the_crystal_Å": 7.28, "shortest_contact_between_layers_Å": 2.98}, "structure": {"free_layer": {"layer_group_in_its_standard_setting": "p-1", "cell": {"a": 5.206, "b": 5.258, "gamma": 116.55}, "columns": ["element", "x", "y", "height_Å", "moment_within_its_sphere_μB"], "atoms": [["Ag", 0.0, 0.0, 0.0, 0.5], ["Re", 0.6969, 0.3655, -1.912, 0.01], ["Re", 0.3031, 0.6345, 1.912, 0.01], ["O", 0.7204, 0.3609, -3.598, 0.0], ["O", 0.3756, 0.3632, -1.482, 0.03], ["O", 0.9847, 0.6739, -1.292, 0.1], ["O", 0.7023, 0.0575, -1.26, 0.07], ["O", 0.2977, 0.9425, 1.26, 0.07], ["O", 0.0153, 0.3261, 1.292, 0.1], ["O", 0.6243, 0.6368, 1.482, 0.03], ["O", 0.2796, 0.6391, 3.598, 0.0]], "relaxed_in": "r²SCAN+rVV10"}, "bulk_crystal": {"cell": {"a": 5.206, "b": 5.287, "c": 7.301, "alpha": 93.55, "beta": 91.26, "gamma": 115.86}, "sites": [["Ag", "1a", 0, 0, 0], ["Re", "2i", 0.3276, 0.6652, 0.2631], ["O", "2i", 0.0403, 0.3517, 0.174], ["O", "2i", 0.3042, 0.957, 0.1764], ["O", "2i", 0.3236, 0.6893, 0.4963], ["O", "2i", 0.3551, 0.3325, 0.7996]], "relaxed_in": "r²SCAN+rVV10", "starting_structure": "a calculated one, made by putting other elements into a structure from the Materials Project or the Crystallography Open Database and relaxing it with the learned potential PET-OMat"}}, "ground_state": {"method": "r²SCAN+rVV10", "program": "dft", "energy_above_hull_meV_per_atom": 59, "magnetic_order": "ferromagnetic", "kind_of_order_is_decided_in_this_method": false}, "notes_on_the_results": {"notes": ["The edges of the layer's gap belong to opposite spins.", "Where the edges lie is less sure than the gap, since other valleys may come close.", "In HSE06, by the DFT code, at the same positions and without spin–orbit coupling, the layer's gap is 2.17 eV. The crystal's gap in HSE06 is 2.09 eV.", "In the DFT code's r²SCAN+rVV10, the layer's gap is 0.85 eV with spin–orbit coupling and 0.86 eV without. The run with the coupling was started with the spins along the layer's normal.", "The remaining notes are on the crystal's structure and ground state.", "The crystal's relaxation began in space group P-3 with 11 atoms in the primitive cell, and didn't keep that symmetry.", "The magnetic order is undecided, since the lowest states are too close to rank with confidence."]}, "run_times": {"this_property": ["r²SCAN+rVV10 single point, 8 runs (11 atoms, spin-polarised): from 8 s (36 k-points, cell with vacuum) to 26 s (180 k-points) on 16 vCPUs (Intel Xeon), summing to 2.4 min.", "r²SCAN+rVV10 relaxation in a fixed cell, 6 runs (11 atoms, 36 k-points, spin-polarised, cell with vacuum): from 18 s to 28 s (both of those: 6 steps) on 16 vCPUs (Intel Xeon), summing to 2.4 min.", "r²SCAN+rVV10 single point with band energies, 5 runs (11 atoms, spin-polarised, cell with vacuum): from 8 s (30 k-points, bands at 20 k-points) to 35 s (36 k-points, bands at 82 k-points) on 16 vCPUs, summing to 2.0 min.", "HSE06 single point with band energies (11 atoms, 16 k-points, bands at 5 k-points, spin-polarised, cell with vacuum): 31 s on 32 vCPUs (Intel Xeon).", "HSE06 single point with band energies (11 atoms, 48 k-points, bands at 4 k-points, spin-polarised): 41 s on 16 vCPUs (Intel Xeon).", "r²SCAN+rVV10+SOC single point with band energies (11 atoms, 30 k-points, bands at 20 k-points, cell with vacuum): 48 s on 16 vCPUs (Intel Xeon).", "Together these used 2.5 vCPU-hours."]}}